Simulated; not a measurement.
{"formula": "Ca6Se5S", "space_group": "C2/m", "property": "band gap under pressure", "method": {"name": "r²SCAN+rVV10, from cells of slightly less and more volume with the shape and atoms relaxed, at 0 K", "program": "dft", "known_error": "In our tests of r²SCAN on nine mostly stiff crystals without moments, the gap's dE/d ln V was on average 1.0 eV from the measured one and its dE/dP 7 meV per GPa, though a soft crystal's error per GPa can be many times that."}, "notes": ["The remaining notes are on the crystal's structure and ground state.", "The gap in r²SCAN+rVV10 is typically 20 to 30% too narrow, by our tests."], "structure": {"cell": {"a": 7.19, "b": 12.452, "c": 7.188, "beta": 109.48}, "sites": [["Ca", "4i", 0.2551, 0, 0.7468], ["Ca", "8j", 0.246, 0.3364, 0.7471], ["Se", "2a", 0, 0, 0], ["Se", "4g", 0, 0.3324, 0], ["Se", "4h", 0, 0.1667, 0.5], ["S", "2d", 0, 0.5, 0.5]], "relaxed_in": "r²SCAN+rVV10", "starting_structure": "a calculated one from the Alexandria database"}, "values": {"gap_slope_with_pressure_meV_per_GPa": -43.4, "gap_slope_with_log_volume_eV": 2.4, "least_direct_gap_slope_with_log_volume_eV": 1.38, "hydrostatic_bulk_modulus_GPa": 55.2}, "ground_state": {"method": "r²SCAN+rVV10", "program": "dft", "energy_above_hull_meV_per_atom": 5, "band_gap_eV": 2.47, "magnetic_order": "none"}, "notes_on_the_results": {"notes": ["With 2% less and more volume (steps of 0.02 in ln V), and the shape and atoms relaxed, the pressure changes by +1.15 and −1.06 GPa, which is a bulk modulus of 55.2 GPa. Each 1% of volume changes a by 0.33%, b by 0.34% and c by 0.33%, and the angles too.", "The r²SCAN+rVV10 gap changes by −49 meV when squeezed and by +47 meV when stretched, so dE/d ln V is 2.40 eV and dE/dP is −43.4 meV per GPa.", "The least direct gap changes by −29 meV when squeezed and by +26 meV when stretched, so its dE/d ln V is 1.38 eV and its dE/dP is −25.0 meV per GPa."]}, "run_times": {"this_property": ["r²SCAN+rVV10 relaxation in a fixed cell, 7 runs (12 atoms, 135 k-points): from 10 s (1 step) to 24 s (2 steps) on 16 vCPUs (AMD EPYC), summing to 2.1 min.", "r²SCAN+rVV10 single point with band energies, 3 runs (12 atoms, 36 k-points, bands at 26 k-points): 17 to 24 s each on 4 vCPUs (AMD EPYC), summing to 59 s.", "Together these used 37 vCPU-minutes."]}}